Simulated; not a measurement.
{"formula": "Ta3Si", "space_group": "I-4", "property": "relaxed structure and formation energy", "method": {"name": "r²SCAN", "program": "our DFT code", "known_error": "On alloys and other crystals with few anions or none in our tests, it missed measured formation enthalpies by 0.05 eV per atom and volumes by 1.5% on average. Its competing phases and elements may have used one too. Put on one zero, their energies agreed within 0.13 meV per atom in nine of ten, but about one magnetic run in fifty ended in another state."}, "notes": ["A learned potential took the relaxation's first steps, and DFT finished it. No distortion of lower symmetry was looked for, except any that an order of spins or orbitals brings, so the crystal may be unstable against one.", "The values with spin–orbit coupling rest on a further run, with no atom moved. All the others leave it out. In our tests on six compounds, our DFT code and VASP differed by 0.01 eV per atom on average in the coupling's effect on the formation energy.", "The hull is built from a list of measured and predicted phases of these elements, in the same method. Most of those were relaxed by a learned potential and then loosely by DFT, which in a few left the potential's cell as it was.", "In our tests the cohesive energies of 22 transition metals missed by 0.4 eV per atom on average, and a compound carries its elements' errors in proportion.", "The states at the Fermi level are averaged over about 0.1 eV.", "A label such as Ta1 counts that element's sites, in the structure's order.", "The formation energy is relative to bcc Ta and diamond Si."], "values": {"formation_energy_eV_per_atom": -0.456, "energy_above_hull_meV_per_atom": 27, "cohesive_energy_eV_per_atom": 7.59, "band_gap_eV": 0.0, "states_at_fermi_level_per_eV_per_atom": 0.53, "unenhanced_sommerfeld_coefficient_mJ_per_K2_per_mol_of_atoms": 1.24, "density_g_per_cm3": 14.09, "volume_Å3_per_atom": 16.82, "magnetic_order": "none", "formation_energy_with_spin_orbit_eV_per_atom": -0.471, "band_gap_with_spin_orbit_eV": 0.0, "states_at_fermi_level_with_spin_orbit_per_eV_per_atom": 0.52, "dimensions_of_bonding": 3, "is_polar": false, "nearest_neighbours_Å": {"Ta–Si": 2.58}, "neighbours": {"Ta1": "4 Si at 2.60 to 2.68 Å and 10 Ta at 2.88 to 3.36 Å", "Ta2": "2 Si at 2.58 and 2.70 Å and 12 Ta at 2.69 to 3.31 Å", "Ta3": "3 Si (1 at 2.58, 1 at 2.66 and 1 at 2.86 Å) and 10 Ta at 2.88 to 3.24 Å", "Si": "9 Ta at 2.58 to 2.86 Å"}, "shortest_distances_of_other_pairs_Å": {"Si–Si": 3.89}, "lowest_mixture_of_other_formulas": [{"formula": "Ta2Si", "space_group": "I4/mcm", "share_of_atoms": 0.75, "formation_energy_eV_per_atom": -0.611, "structure_is_from": "the Materials Project"}, {"formula": "Ta", "space_group": "P-42_1m", "share_of_atoms": 0.25, "formation_energy_eV_per_atom": -0.01, "lies_below_the_elements_reference": true, "structure_is_from": "the Materials Project"}], "energy_above_that_mixture_meV_per_atom": 5}, "measured": ["Measured on Ta3Si (A15, Pm-3n): band gap 0 eV (a metal, no gap).", "Measured on Ta3Si (PTi3 type, P42/n): density 14.11 g/cm³.", "Measured on Ta3Si (P42/n): formation enthalpy -37 kcal/mol, or -0.401 eV/atom (298 K).", "Measured on Ta3Si (P42/n): formation enthalpy -154 kJ/mol (298 K).", "Measured on Ta3Si (P42/n): formation enthalpy -37 kcal/mol (298 K)."], "structure": {"cell": {"a": 10.256, "c": 5.116}, "sites": [["Ta", "8g", 0.019, 0.1419, 0.2415], ["Ta", "8g", 0.0841, 0.6006, 0.0144], ["Ta", "8g", 0.1864, 0.716, 0.497], ["Si", "8g", 0.0311, 0.2083, 0.7347]], "relaxed_in": "r²SCAN", "before_relaxation": {"source": "a guess, made by putting other elements into another crystal's structure, and relaxing or resizing it with learned potentials", "space_group": "I-4", "cell": {"a": 10.256, "c": 5.106}, "sites": [["Ta", "8g", 0.0149, 0.1425, 0.2373], ["Ta", "8g", 0.0843, 0.6, 0.0147], ["Ta", "8g", 0.1901, 0.7148, 0.499], ["Si", "8g", 0.0279, 0.2081, 0.7333]]}}, "notes_on_the_results": {"notes": ["The crystal lies 27 meV per atom above another structure of this formula, one from the Materials Project in space group P4_2/n. That structure has a formation energy of −0.482 eV per atom and 16.8 Å³ per atom, and is listed with 32 atoms in its primitive cell. On its own mesh of k-points, that structure's gap is zero in r²SCAN. The Materials Project or the COD lists a sample in that space group.", "The relaxed crystal is itself among the listed phases, one built by analogy with a form of Nb₃Si.", "No lower state came from starting with parallel or opposed spins."]}, "run_times": {"relaxation_and_ground_state": ["The learned potential PET-MAD, first guess at the structure, which DFT may not use (16 atoms): 9 s on 4 vCPUs (Intel Xeon).", "Our DFT code, r²SCAN single point, 2 runs (16 atoms): 22 s (160 k-points, light settings) and 31 s (45 k-points, spin-polarised) on 4 vCPUs (AMD EPYC).", "Our DFT code, r²SCAN single point, 10 runs: from 13 s (16 atoms, 160 k-points, spin-polarised, light settings) to 50 s (32 atoms, 80 k-points, spin-polarised, light settings) on 16 vCPUs (AMD EPYC), summing to 3.9 min.", "Our DFT code, r²SCAN relaxation (16 atoms, 160 k-points, 7 steps): 20 s on 16 vCPUs (AMD EPYC).", "Our DFT code, r²SCAN single point with band energies (16 atoms, 160 k-points, bands at 166 k-points): 26 s on 16 vCPUs (AMD EPYC).", "Our DFT code, r²SCAN single point with density of states (16 atoms, 81 k-points, 648-point k-mesh for the density of states): 12 s on 16 vCPUs (Intel Xeon).", "Our DFT code, r²SCAN+SOC single point with density of states (16 atoms, 81 k-points, 648-point k-mesh for the density of states): 63 s on 16 vCPUs (AMD EPYC).", "Together these used 98 vCPU-minutes."]}}